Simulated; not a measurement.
{"formula": "YbCN3H3", "space_group": "P6_3/m", "property": "relaxed structure and formation energy", "method": {"name": "r²SCAN", "program": "dft", "known_error": "On compounds other than oxides and halides in our tests, it missed measured formation enthalpies by 0.06 eV per atom and volumes by 1.6% on average."}, "notes": ["A learned potential took the relaxation's first steps, and DFT finished it. No distortion of lower symmetry was looked for, except any that an order of spins or orbitals brings, so the crystal may be unstable against one.", "The values with spin–orbit coupling rest on a further run, with no atom moved. All the others leave it out.", "The hull is built from a list of measured and predicted phases of these elements, in the same method. Most of those were relaxed by a learned potential and then loosely by DFT, which in a few left the potential's cell as it was.", "The formation energy leaves out zero-point energy, which matters with so much hydrogen, and in our tests those of compounds rich in N–H bonds lay 0.06 to 0.19 eV per atom below their measured enthalpies.", "An organic compound can lie far above the hull and still keep, since its bonds change only over high barriers.", "The formation energy is relative to fcc Yb, graphite, N₂ molecules and H₂ molecules.", "Our list of phases has no other structure of this formula, so none was compared.", "r²SCAN binds trivalent Yb too weakly, by about 0.6 eV for each Yb atom beyond its usual error, and divalent YbCl₂ by 0.4, in our tests against measurement."], "caution": "Some of these results are doubtful; see the notes after them.", "values": {"formation_energy_eV_per_atom": -0.585, "energy_above_hull_meV_per_atom": 69, "cohesive_energy_eV_per_atom": 4.46, "band_gap_eV": 0.0, "states_at_fermi_level_per_eV_per_atom": null, "unenhanced_sommerfeld_coefficient_mJ_per_K2_per_mol_of_atoms": null, "density_g_per_cm3": 4.74, "volume_Å3_per_atom": 10.08, "magnetic_order": "none", "formation_energy_with_spin_orbit_eV_per_atom": -0.577, "band_gap_with_spin_orbit_eV": 0.0, "states_at_fermi_level_with_spin_orbit_per_eV_per_atom": null, "dimensions_of_bonding": 3, "is_polar": false, "nearest_neighbours_Å": {"N–H": 1.02, "C–N": 1.36, "Yb–N": 2.49}, "neighbours": {"Yb": "6 N at 2.49 Å [YbN₆ octahedron, angles 81 to 99°]", "C": "3 N at 1.36 Å", "N": "1 H at 1.02 Å, 1 C at 1.36 Å and 2 Yb at 2.49 Å", "H": "1 N at 1.02 Å, facing 1 N at 2.82 Å (N–H···N 155°, beyond van der Waals contact)"}, "shortest_distances_of_other_pairs_Å": {"Yb–Yb": 3.3}, "lowest_mixture_of_other_formulas": [{"formula": "NH3", "space_group": "P2_13", "share_of_atoms": 0.5, "formation_energy_eV_per_atom": -0.34, "structure_is_from": "the Materials Project"}, {"formula": "YbCN2", "space_group": "R-3m", "share_of_atoms": 0.5, "formation_energy_eV_per_atom": -0.968, "structure_is_by_analogy": true}], "energy_above_that_mixture_meV_per_atom": 69}, "measured": ["Measured at 293 K: a = 5.260 Å and c = 6.670 Å (Görne et al., Inorganic Chemistry, 2016; COD 4347866). The relaxed volume is 0.9% larger. In the measured cell, the relaxed fractional coordinates put every atom but H within 0.14 Å of its measured place, and every H within 0.19 Å. A measured place of H is often rough, above all where it was found with X-rays, which hardly see H and put it too near the atom that it is bonded to.", "Measured: volume 9.99 Å³/atom (293 K, diffraction)."], "structure": {"cell": {"a": 5.31, "c": 6.602}, "sites": [["Yb", "2b", 0, 0, 0], ["C", "2c", "1/3", "2/3", 0.25], ["N", "6h", 0.1028, 0.3914, 0.25], ["H", "6h", 0.4895, 0.0793, 0.25]], "relaxed_in": "r²SCAN", "before_relaxation": {"source": "a measured one from the Crystallography Open Database", "space_group": "P6_3/m", "cell": {"a": 5.26, "c": 6.67}, "sites": [["Yb", "2b", 0, 0, 0], ["C", "2c", "1/3", "2/3", 0.25], ["N", "6h", 0.0806, 0.398, 0.25], ["H", "6h", 0.5294, 0.0903, 0.25]]}}, "notes_on_the_results": {"notes": ["Through its 6 N, Yb shares faces with 2 Yb, and corners with 6 C. Through its 3 N, C shares corners with 6 Yb.", "The relaxed crystal is itself among the listed phases, one from the Materials Project, and the Materials Project or the COD lists a sample in its space group.", "No moments survive from a start with parallel spins.", "It has no gap, as the valence and conduction bands overlap, by at least 0.09 eV. r²SCAN puts ytterbium's filled 4f states too high, which often closes a gap. In that functional the crystal's electrons nearly fill whole bands, so the real one may well be a semiconductor.", "With spin–orbit coupling it has no gap, as the valence and conduction bands overlap by at least 0.04 eV. Without it there is none, as they overlap by at least 0.09 eV. The two overlaps come from different k-points, so a change in them needn't all be the coupling's.", "No value is given for the states at the Fermi level or the Sommerfeld coefficient, since the states vary too steeply with energy there for an average to describe them."]}, "run_times": {"relaxation_and_ground_state": ["r²SCAN single point, 2 runs (16 atoms): 8 s (294 k-points, light settings) and 21 s (100 k-points, spin-polarised) on 4 vCPUs (AMD EPYC).", "r²SCAN single point, 2 runs (16 atoms): 8 s (294 k-points, spin-polarised, light settings) and 10 s (800 k-points) on 16 vCPUs (AMD EPYC).", "r²SCAN relaxation (16 atoms, 294 k-points, 7 steps): 29 s on 16 vCPUs (AMD EPYC).", "r²SCAN single point with band energies, 2 runs (16 atoms, 384 k-points): 10 s (bands at 172 k-points) and 21 s (bands at 578 k-points) on 16 vCPUs (AMD EPYC).", "r²SCAN single point with band energies (16 atoms, 384 k-points, bands at 21 k-points): 18 s on 4 vCPUs (AMD EPYC).", "r²SCAN single point with density of states (16 atoms, 180 k-points, 1,440-point k-mesh for the density of states): 9 s on 16 vCPUs (AMD EPYC).", "r²SCAN+SOC single point with density of states (16 atoms, 180 k-points, 1,440-point k-mesh for the density of states): 59 s on 16 vCPUs (AMD EPYC).", "r²SCAN+SOC single point with band energies (16 atoms, 180 k-points, bands at 12 k-points): 25 s on 16 vCPUs (AMD EPYC).", "Together these used 49 vCPU-minutes."]}}